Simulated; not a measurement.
{"property": "capture of carriers at a defect's level", "host": "Hf₀.₅Zr₀.₅O₂ in hafnia's polar orthorhombic form, with Hf and Zr in alternate (001) planes", "formula": "HfZrO4", "space_group": "Pc", "defect": "Pt on a site of Hf", "symbol": "Pt_Hf", "level": "(-1/-2)", "method": "Every value is calculated by DFT, and not measured, in our plane-wave PAW DFT code. Each is under its method's name: the screened hybrid HSE06; DD-r²SCAN, which is r²SCAN with a share of 1/ε∞ = 0.205 of unscreened exact exchange; the middle-range hybrid HISS; or plain r²SCAN, whose gap is too narrow. The cell has 144 sites, on r²SCAN's lattice, with one mean-value k-point and smooth cutoffs centred on 510 eV (HSE06 and HISS) and 570 eV (DD-r²SCAN and r²SCAN). Each charge's start came from a search of many sites, shapes and spins in r²SCAN and HSE06. HSE06 relaxed those starts. To find two states that a downhill path joins, one charge's structure is then given the other charge and relaxed. Each method relaxed both states at those spins, and followed each along the line through the minima, with closed shells kept unpolarised. Lower electronic states were searched for at both minima's structures, and not at the other points. The points take a looser SCF tolerance than the default, which moved a test's energy by under 0.2 meV. Where the carrier leaves its orbital on the defect, the difference of the two curves is extended as a straight line. Levels have Kumagai and Oba's correction (Phys. Rev. B 89, 195205), and count from that method's own band edges. The ions beyond the cell are added, as a second vibration that a point charge displaces, to the relaxation energies, Huang–Rhys factors, light, barriers and cross-sections. Cross-sections follow Alkauskas, Yan and Van de Walle (Phys. Rev. B 90, 075202), on each method's anharmonic curves. All take HSE06's electron–phonon coupling with the bands within 26 meV of the edge, uncorrected for the cell's charge, and a point charge's Sommerfeld factor at HSE06's harmonic mean mass. That analysis is by our own code. There is no spin–orbit coupling, dispersion term, vibrational entropy or narrowing of the gap by vibrations.", "lab_check": {"result": "This kind missed most of the marks that were set before it was compared with measurements. Only its levels passed. The figures are HSE06's, mostly for Si, Ge and GaN, and no gate oxide or silicon nitride was checked.", "levels": "Passed in HSE06 and DD-r²SCAN, and missed in the other two. 55 of 57 were found, and missed by 0.13 eV on average (10% of the gap), and by up to 0.67. DD-r²SCAN's missed by 0.13, HISS's by 0.18 and r²SCAN's by 0.28. Differences within a host missed by 0.14 eV, which is 90% of their mean size, though those over 0.2 eV had the right sign in 93% of pairs. The only three in oxides (Ga₂O₃ and ZnO) were all about 0.4 eV too shallow (34 to 71% of their depth). HSE06's gaps of GaN and AlN are 8% too narrow, and the other hybrids' 5 to 16% too wide. Oxides' gaps may be further off.", "relaxation_energies": "Missed. 20 were too large by 0.17 eV on average (53% of the measured mean), as an offset and not a factor, and the other hybrids' were larger still. In GaN about 0.07 eV of that comes from how the measured ones are defined. Changes within a host were good to 28%, and those over 0.1 eV had the right sign in 96% of pairs. Ten phonon energies were 37% too low, largely as they leave out the ions beyond the cell.", "light": "Missed. All 16 energies were too low, by 0.45 eV on average (17%; DD-r²SCAN's missed by 12% and HISS's by 11%) and by up to 1.3 in ZnO, though changes over 0.2 eV within a host all had the right sign. Ten widths in GaN were within 11% on average, but their order was unreliable.", "cross_sections": "Missed badly. 30 of 44 got a value. The 16 that release under three times their relaxation energy were off by a median factor of 10, and by up to 10⁵. The other 14 were off by a median factor of about 6,000, and by up to 10¹⁰ or more, nearly all too low, as were all 7 at attractive centres.", "barriers": "Missed. The cross-sections' own had a value for only 11, which missed by 0.02 eV on average, or as much as their size. Of the 16 classical barriers on the curves, 8 were under 0.1 eV, and the rest were 0.12 to 2.3 eV. So a high barrier or a small cross-section here doesn't show that the real capture is slow."}, "known_error": "A random sample, of 69 levels of 25 defects, was repeated in HSE06 in a cell about twice as large, at one k-point. In gaps over 2 eV the levels moved by 0.3% of the gap on average, the relaxation energies by 1.5% of their mean and the barriers by 5% of theirs. In narrower gaps those were 1.3%, 7% and 27%, the last mostly in a few cases. Cross-sections typically moved under twofold, but at worst by over 10⁵ (in Ge). By the later, fuller set of those repeats, about one in nine distances between the minima, and one in seven Huang–Rhys factors, moved by 10% or more. Searching 26 crossings in all coordinates changed their barriers by about 20% of their mean, and lowered 5 by over 0.1 eV. In a small cell, VASP's HSE06 repeated 172 sums of the two relaxation energies to 0.3% of their mean in the wider gaps, and to 0.5% in the narrower. In one more it ended in another electronic state, and was 55% higher. A barrier that rests on an extended curve is rough. Searching 47 defects again, with three times the random moves, found a state that was over 0.1 eV lower at 5 of their 154 stable charges (3%), all in oxides.", "definitions": "Q is the mass-weighted distance along the straight line from the higher charge's minimum (x = 0) to the lower's (x = 1). A charge's relaxation energy is its energy at the other's structure above its own minimum. Its phonon energy is from the cell's curvature along Q about that minimum, and its Huang–Rhys factor counts the phonons in its relaxation. A barrier on the curves is the least classical energy at which the two states meet, with the carrier at its band's edge. Tunnelling or a crossing off the line can make a real activation energy far lower, and a repulsive centre's field adds to it. Marcus's is (released − λ)²/4λ, for the mean relaxation energy λ, where the two are within twofold. A capture is inverted if it releases more than the final charge's relaxation energy. Light's energies are vertical ones, between the level and that band's edge. They're given where they lie in the gap and both charges keep the carrier on the defect, and don't show that it glows. A width is at half height, for a Gaussian. It takes one vibration along the line for all those in the cell, and so is narrower than they would give wherever soft and stiff ones both take part. A cross-section is for direct capture by many phonons alone, into one final structure, and is the coefficient over √(3kT/m), with the density-of-states mass. It leaves out capture through excited or hydrogen-like states, other vibrations, Auger capture and light, so a real one can be far larger. The carrier is taken to be in its band, though many oxides trap holes by themselves. A host's atom between the sites, with an empty site beside it, has sometimes just swung aside by about 1 Å, with its bonds whole. A small v is a vacancy.", "notes_with_values_in_HSE06_unless_they_name_another_method": ["In this host HSE06 traps a hole with no defect, about 0.35 eV from its band's edge. So a defect binds one only by as much as its level is deeper than that.", "Some of these results are doubtful; see the notes after them."], "band_gap_eV": {"HSE06": 5.62, "DD-r²SCAN": 6.33, "HISS": 6.49, "r²SCAN": 4.47}, "level_above_valence_band_eV": {"HSE06": 2.03, "DD-r²SCAN": 2.44, "HISS": 2.63, "r²SCAN": 1.41}, "distance_between_the_minima_u½Å": {"HSE06": 2.92, "DD-r²SCAN": 2.9, "HISS": 2.88, "r²SCAN": 2.8}, "longest_move_of_an_atom_Å": {"HSE06": 0.44, "DD-r²SCAN": 0.44, "HISS": 0.44, "r²SCAN": 0.41}, "part_of_each_relaxation_energy_from_ions_beyond_the_cell_eV": 0.29, "states": [{"charge": -1, "net_spin_μB": 1, "structure_in_HSE06": "One Pt lies 0.88 Å from a 7-fold site of Hf, with 5 O at 1.96 to 2.45 Å and 1 Zr at 2.92 Å.", "relaxation_energy_eV": {"HSE06": 1.07, "DD-r²SCAN": 1.1, "HISS": 1.16, "r²SCAN": 0.92}, "phonon_energy_meV": {"HSE06": 30, "DD-r²SCAN": 31, "HISS": 32, "r²SCAN": 28}, "Huang_Rhys_factor": {"HSE06": 29.0, "DD-r²SCAN": 30.0, "HISS": 31.0, "r²SCAN": 26.0}}, {"charge": -2, "net_spin_μB": 0, "structure_in_HSE06": "One Pt lies 0.88 Å from a 7-fold site of Hf, with 4 O at 1.97 to 2.05 Å and 1 Zr at 2.85 Å.", "relaxation_energy_eV": {"HSE06": 1.31, "DD-r²SCAN": 1.33, "HISS": 1.39, "r²SCAN": 1.14}, "phonon_energy_meV": {"HSE06": 31, "DD-r²SCAN": 31, "HISS": 32, "r²SCAN": 30}, "Huang_Rhys_factor": {"HSE06": 37.0, "DD-r²SCAN": 37.0, "HISS": 38.0, "r²SCAN": 32.0}}], "electron_capture": {"reaction": "Pt_Hf(-1) + e⁻ → Pt_Hf(-2)", "centre": "repulsive", "energy_released_eV": {"HSE06": 3.58, "DD-r²SCAN": 3.89, "HISS": 3.86, "r²SCAN": 3.06}, "Marcus's_barrier_eV": {"HSE06": 1.2, "DD-r²SCAN": 1.47, "HISS": 1.32, "r²SCAN": 0.99}, "emitted_light_eV": {"HSE06": 2.27, "DD-r²SCAN": 2.56, "HISS": 2.48, "r²SCAN": 1.92}, "its_width_at_0_K_eV": {"HSE06": 0.58, "DD-r²SCAN": 0.58, "HISS": 0.6, "r²SCAN": 0.54}, "absorbed_light_that_frees_the_carrier_eV": {"HSE06": 4.66, "DD-r²SCAN": 4.99, "HISS": 5.02, "r²SCAN": 3.98}, "direct_multiphonon_cross_section_at_300_K_cm²": {"HSE06": "under 1e-24", "DD-r²SCAN": "under 1e-24", "HISS": "under 1e-24", "r²SCAN": 1.1e-23}, "in_HSE06": {"coupling_eV_per_u½Å": 0.024, "coupling_taken_at": "Pt_Hf(-2)", "Sommerfeld_factor_at_300_K": 0.015}}, "hole_capture": {"reaction": "Pt_Hf(-2) + h⁺ → Pt_Hf(-1)", "centre": "attractive", "energy_released_eV": {"HSE06": 2.03, "DD-r²SCAN": 2.44, "HISS": 2.63, "r²SCAN": 1.41}, "barrier_rests_on_an_extended_curve_in": "HSE06, DD-r²SCAN, HISS and r²SCAN", "barrier_on_the_curves_eV": {"r²SCAN": 0.08}, "Marcus's_barrier_eV": {"HSE06": 0.15, "DD-r²SCAN": 0.31, "HISS": 0.36, "r²SCAN": 0.03}, "emitted_light_eV": {"HSE06": 0.96, "DD-r²SCAN": 1.34, "HISS": 1.47, "r²SCAN": 0.49}, "its_width_at_0_K_eV": {"HSE06": 0.47, "DD-r²SCAN": 0.48, "HISS": 0.5}, "absorbed_light_that_frees_the_carrier_eV": {"HSE06": 3.35, "DD-r²SCAN": 3.77, "HISS": 4.02, "r²SCAN": 2.55}, "doubts_on_the_cross_section": "With the coupling at Pt_Hf(-2) instead, HSE06 gives 3.5e-18 cm². An attractive centre often captures much faster through its hydrogen-like states. A value over 1.7e-14 cm² passes what s-wave scattering allows at 300 K, so it only shows that the capture is very fast.", "direct_multiphonon_cross_section_at_300_K_cm²": {"HSE06": 3.8e-16, "DD-r²SCAN": 3.2e-18, "HISS": 7.1e-19, "r²SCAN": 2.8e-14}, "its_range_among_the_hybrids_in_decades": 2.7, "in_HSE06": {"coupling_eV_per_u½Å": 0.019, "coupling_taken_at": "Pt_Hf(-1)", "Sommerfeld_factor_at_300_K": 18.0, "coefficient_at_300_K_cm³_per_s": 2.8e-09, "cross_section_cm²": {"150 K": 2.2e-16, "450 K": 8.2e-16}, "its_activation_energy_near_300_K_eV": 0.04}}, "agreement_between_methods": {"the_level_lies": {"in the gap's lower half": "HSE06, DD-r²SCAN, HISS and r²SCAN"}, "the_lower_barrier_on_the_curves_is": {"the hole's": "HSE06, DD-r²SCAN, HISS and r²SCAN"}, "the_electron's_capture_is": {"inverted": "HSE06, DD-r²SCAN, HISS and r²SCAN"}, "the_hole's_capture_is": {"inverted": "HSE06, DD-r²SCAN, HISS and r²SCAN"}, "range_of_λ_among_the_hybrids_as_percent_of_its_mean": 7}, "atoms_in_HSE06": {"orbital_that_takes_the_carrier": "By Löwdin's projections at x = 0.5 and one k-point, which can make like atoms differ, it has 64% on Pt1 (mostly d) and 17% on O5 (mostly p), and 1% on the half of the atoms that is furthest from the defect.", "bonds_and_near_distances_that_change_most_Å_from_-1_to_-2": ["O5–Pt1 2.450 → 2.898", "Hf2–O5 3.397 → 2.953", "Hf1–O5 2.250 → 2.076", "Zr1–O7 2.204 → 2.292", "O8–Zr1 2.245 → 2.324", "O9–Zr2 2.187 → 2.110"], "columns": "atom | place at x = 0, in Å from the defect's middle | move to x = 1, in Å | moments at x = 0 and 1, in μB | Bader charges likewise", "nearest_atoms": ["Pt1 | 0.00 0.00 0.00 | -0.01 -0.04 0.00 | 0.66 0.00 | 1.32 0.92", "O1 | -0.92 1.73 0.17 | -0.01 -0.03 -0.03 | 0.01 0.00 | -1.22 -1.24", "O2 | 1.76 0.89 0.14 | -0.03 0.04 -0.06 | 0.01 0.00 | -1.22 -1.24", "O3 | 1.12 -1.62 -0.42 | 0.01 -0.04 0.03 | 0.00 0.00 | -1.25 -1.26", "O4 | -1.67 -1.10 -0.42 | -0.02 -0.03 0.02 | 0.00 0.00 | -1.26 -1.27", "O5 | 0.48 0.86 -2.24 | 0.14 0.20 -0.37 | 0.21 0.00 | -1.27 -1.37", "O6 | -1.50 -1.14 2.17 | -0.04 -0.03 0.05 | 0.04 0.00 | -1.31 -1.32", "Zr1 | -0.38 2.67 -1.66 | 0.04 -0.09 -0.01 | 0.00 0.00 | 2.72 2.72", "Hf1 | -0.02 -0.13 -4.20 | 0.03 0.04 -0.03 | 0.01 0.00 | 2.77 2.77", "O7 | -1.61 3.99 -0.39 | 0.00 0.01 0.00 | 0.00 0.00 | -1.38 -1.39", "O8 | 1.23 3.57 -2.94 | 0.05 0.08 -0.01 | 0.00 0.00 | -1.39 -1.39", "O9 | 1.72 0.90 -4.87 | 0.02 0.02 -0.14 | 0.01 0.00 | -1.39 -1.38", "Hf2 | 2.64 2.60 -4.21 | -0.03 -0.03 0.02 | 0.00 0.00 | 2.77 2.78", "Zr2 | 2.30 -0.10 -6.72 | 0.01 -0.01 -0.04 | 0.00 0.00 | 2.74 2.73"]}, "curves_in_HSE06": {"columns": "x | Q in u½Å | the cell's energy in eV above its own minimum, of Pt_Hf(-1) | of Pt_Hf(-2). Brackets mark a point that the curve leaves out, as one charge's electrons are changing their state there or before it, and a dash one that wasn't obtained.", "points": ["-1.33 | -3.90 | 2.667 | (6.560)", "-1.05 | -3.07 | 1.454 | 4.884", "-0.74 | -2.17 | 0.643 | 3.383", "-0.40 | -1.17 | 0.169 | 2.103", "0.00 | 0.00 | 0.000 | 1.027", "0.25 | 0.73 | 0.056 | 0.565", "0.50 | 1.46 | 0.213 | 0.247", "0.75 | 2.19 | 0.459 | 0.061", "1.00 | 2.92 | 0.785 | 0.000", "1.38 | 4.03 | (1.314) | 0.135", "1.80 | 5.25 | – | 0.597", "2.22 | 6.50 | – | 1.404", "2.66 | 7.78 | – | 2.621"]}, "repeats": {"HSE06_in_96_sites_at_one_k_point": {"level_above_valence_band_eV": 2.08, "distance_u½Å": 2.95, "relaxation_energies_eV": [1.08, 1.32], "barriers_eV": {"electron": 0.86}, "sum_of_that_cell's_own_two_relaxation_energies_at_those_structures_eV": {"HSE06 in our DFT code": 1.738, "HSE06 in VASP 6.6.1, at 600 eV": 1.736}}}, "host_crystal": {"primitive_cell_Å": ["0.0000 5.0511 0.0000", "-0.0077 0.0000 5.0781", "5.2654 0.0000 -0.0080"], "supercell_matrix": [[-2, 1, -1], [1, -2, -1], [-1, -2, 1]], "nearest_image_Å": 12.5, "means_over_directions_in_r²SCAN": {"optical_permittivity": 4.88, "static_permittivity": 23.6, "mean_longitudinal_optical_phonon_meV": 83}, "masses_of_one_band_and_valley_in_HSE06": {"electron": {"density_of_states": 1.8, "harmonic_mean": 1.8}, "hole": {"density_of_states": 2.5, "harmonic_mean": 1.7}}}, "notes_on_the_results": {"notes_with_values_in_HSE06_unless_they_name_another_method": ["This Pt_Hf(-1) lies 0.95 eV above the lowest that was found at that charge, and so is metastable. The level between the two charges' lowest states is at 2.98 eV from the valence band's edge."]}, "run_times": ["HSE06 relaxation and search for lower electronic states in our DFT code, 4 runs (144 atoms): 29 to 35 s each on one H200.", "HSE06 in our DFT code: both charges' relaxations, the points of both curves, and the searches for lower electronic states, 2 runs (96 to 144 atoms): 143 to 221 s each on one H200.", "HSE06 relaxation of the perfect supercell, and band edges in the primitive cell, in our DFT code, 2 runs (96 to 144 atoms): 12 to 24 s each on one H200.", "HSE06 electron–phonon couplings with the band edges in our DFT code (144 atoms): 130 s on one H200.", "DD-r²SCAN in our DFT code: both charges' relaxations, the points of both curves, and the searches for lower electronic states (144 atoms): 272 s on one H200.", "DD-r²SCAN relaxation of the perfect supercell, and band edges in the primitive cell, in our DFT code (144 atoms): 31 s on one H200.", "HISS in our DFT code: both charges' relaxations, the points of both curves, and the searches for lower electronic states (144 atoms): 281 s on one H200.", "HISS relaxation of the perfect supercell, and band edges in the primitive cell, in our DFT code (144 atoms): 34 s on one H200.", "r²SCAN in our DFT code: both charges' relaxations, the points of both curves, and the searches for lower electronic states (144 atoms): 755 s on 32 vCPUs (AMD EPYC).", "r²SCAN relaxation of the perfect supercell, and band edges in the primitive cell, in our DFT code (144 atoms): 30 s on 32 vCPUs (AMD EPYC)."]}